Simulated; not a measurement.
{"formula": "NaInF4", "space_group": "P3_1", "property": "electric field gradients and quadrupole couplings", "method": {"name": "r²SCAN", "program": "dft", "known_error": "In our tests on 74 crystals, 83 quadrupole couplings of various elements lay typically 10% from the measured ones, and within 25% four times in five, though small ones can be far off."}, "notes": ["The gradients are for atoms at rest. Vzz is the tensor's principal value of largest size. A coupling is the size of eQVzz/h, for the isotope's tabulated quadrupole moment Q (Stone, IAEA, INDC(NDS)-0833, 2021). A site's number counts its element's sites in the structure's order.", "Spin–orbit coupling is left out, which can move the gradients at and beside In. In our tests it moved some heavy elements' by next to nothing, and Bi's in Bi₂Se₃ by over half.", "The remaining notes are on the crystal's structure and ground state.", "The gap of a halide in r²SCAN is typically 25 to 35% too narrow, by our tests."], "caution": "Some of these results are doubtful; see the notes after them.", "structure": {"cell": {"a": 7.603, "c": 9.371}, "sites": [["Na", "3a", 0.0058, 0.1721, 0], ["Na", "3a", 0.1644, 0.5001, 0.6971], ["In", "3a", 0.0329, 0.6914, 0.0235], ["In", "3a", 0.5017, 0.1518, 0.0297], ["F", "3a", 0.0087, 0.2315, 0.2464], ["F", "3a", 0.1511, 0.4717, 0.451], ["F", "3a", 0.1688, 0.5305, 0.9433], ["F", "3a", 0.1783, 0.0392, 0.4139], ["F", "3a", 0.3353, 0.2553, 0.1465], ["F", "3a", 0.3657, 0.3598, 0.5958], ["F", "3a", 0.5211, 0.3941, 0.9068], ["F", "3a", 0.5774, 0.1923, 0.7183]], "relaxed_in": "r²SCAN", "starting_structure": "a calculated one from the Materials Cloud three-dimensional crystals database, as copied in the data set Massive Atomic Diversity"}, "values": {"sites": {"Na1": {"Vzz_1e21_V_per_m2": 0.88, "asymmetry": 0.47, "isotope": "23Na", "quadrupole_coupling_size_MHz": 2.21, "highest_NQR_line_MHz": 1.15}, "Na2": {"Vzz_1e21_V_per_m2": -0.81, "asymmetry": 0.97, "isotope": "23Na", "quadrupole_coupling_size_MHz": 2.05, "highest_NQR_line_MHz": 1.17}, "In1": {"Vzz_1e21_V_per_m2": 6.81, "asymmetry": 0.94, "Vzz_axis": "at 87° to its shortest bond (to F)", "isotope": "115In", "quadrupole_coupling_size_MHz": 127, "highest_NQR_line_MHz": 19.6}, "In2": {"Vzz_1e21_V_per_m2": 4.58, "asymmetry": 0.47, "Vzz_axis": "at 54° to its shortest bond (to F)", "isotope": "115In", "quadrupole_coupling_size_MHz": 85.5, "highest_NQR_line_MHz": 14.0}, "F1": {"Vzz_1e21_V_per_m2": 5.09, "asymmetry": 0.87}, "F2": {"Vzz_1e21_V_per_m2": 5.93, "asymmetry": 0.79}, "F3": {"Vzz_1e21_V_per_m2": 7.53, "asymmetry": 0.26}, "F4": {"Vzz_1e21_V_per_m2": 8.27, "asymmetry": 0.15}, "F5": {"Vzz_1e21_V_per_m2": 9.19, "asymmetry": 0.35}, "F6": {"Vzz_1e21_V_per_m2": 7.87, "asymmetry": 0.56}, "F7": {"Vzz_1e21_V_per_m2": 8.24, "asymmetry": 0.5}, "F8": {"Vzz_1e21_V_per_m2": 10.2, "asymmetry": 0.16}}}, "ground_state": {"method": "r²SCAN", "program": "dft", "energy_above_hull_meV_per_atom": 0, "magnetic_order": "none"}, "notes_on_the_results": {"notes": ["By Löwdin's projections, In1's p orbital along the axis of Vzz holds 0.33 electrons, and the two across it 0.33 each on average; In2's p orbital along the axis of Vzz holds 0.32 electrons, and the two across it 0.33 each on average. These counts move charge from anions to cations, so they compare only between sites with like neighbours, and to about 0.03 electron. In our tests an imbalance of under 0.2 electron followed the gradient poorly.", "Where the asymmetry is near 1, Vzz's sign and axis say little."]}, "run_times": {"this_property": ["r²SCAN single point with electric field gradients (36 atoms, 81 k-points): 16 s on 16 vCPUs (AMD EPYC).", "r²SCAN single point (36 atoms, 81 k-points): 27 s on 16 vCPUs (AMD EPYC).", "Together these used 11 vCPU-minutes."]}}